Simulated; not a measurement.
{"material": "amorphous SiO₂/largely crystalline HfO₂ with an oxide layer of 50% Hg and 50% Yb", "family": "dipole layers between amorphous silica and largely crystalline hafnia", "design": {"dopant": "Yb", "codopant": "Hg", "share": 50}, "added_cations_1e14_per_cm2": {"Hg": 3.63, "Yb": 3.63}, "method": "Learned potentials made this structure. NEP89 quenched the two films, and PET-MAD relaxed them, and then, with every mass set to 25 u, melted the middle of the stack at 5000 K, held it at 3200 K for 4.5 ps, cooled it to 1400 K in 9 ps and then to 100 K, and relaxed it. r²SCAN in VASP at 420 eV (PAW, Γ point, dipole correction) then relaxed it for up to 12 steps, towards 0.12 eV/Å. Atoms tagged 0 stayed where the potentials put them, and those tagged 2 moved as one body. A threshold shift is the vacuum step of a blank, which is the same stack with a layer of HfO₂, less this stack's. The learned potential is poor for open 4f shells, so it melted Lu in place of Yb, and only the DFT relaxation tells the two apart. There Yb is trivalent, with its 4f electrons held in the core, so their levels are left out of the gap. Our DFT code has no PAW file of Eu, Gd or Yb with 4f in the core, so VASP calculated these cells. The undoped ones are our DFT code's.", "check_against_measurements": "This method missed its check: for six elements, differences between mean shifts were 0.32 V off, where 0.25 was allowed and predicting no change gives 0.44. That supports a large change's direction, and not its size. The other quantities are unchecked. No measured shift was compared for Hg. No measured shift was compared for Yb.", "limits": "There is no silicon channel, gate metal or fixed charge, and the layer was put at the interface by hand. The potentials have no explicit long-range electrostatics. PET-MAD's energies favour large dipoles more than r²SCAN's do, so it probably exaggerates differences between layers. The slab's free faces can set its gap. The melt's height is fixed by an assumed volume for each oxide, which the added thickness mostly repeats.", "note": "This is one small glass. Its step scatters from glass to glass by 0.6 to 1.2 V, depending on the layer, so only the mean of many is a prediction. A state's shares are of its weight inside VASP's PAW spheres, and another division would give other shares.", "zero_of_the_shifts": "The blank only adds HfO₂ to HfO₂, which should shift nothing, yet its vacuum step lies 0.26 ± 0.05 V from that of the stack with no layer, for an unknown cause. So the zero of these shifts is unsure by about that much, and those from the blank were mostly more negative than the measured ones.", "left_out_of_the_mean_because": "the gap was under 0.2 eV", "r2SCAN": {"vacuum_step_hafnia_less_silica_eV": -0.213, "slab_gap_eV": 0.031, "highest_filled_state_shares": {"Si": 0.0, "O": 0.94, "Hf": 0.05, "Yb": 0.0, "Hg": 0.0}, "lowest_empty_state_shares": {"Si": 0.01, "O": 0.58, "Hf": 0.01, "Yb": 0.01, "Hg": 0.4}, "threshold_shift_V": -1.414, "largest_force_left_eV_per_angstrom": 0.989, "dopants": {"Hg": {"effective_coordination_number": 2.07, "oxygen_bond_angstrom": 2.12, "share_of_its_oxygens_on_Si": 0.67, "share_of_its_oxygens_on_Hf": 0.33}, "Yb": {"effective_coordination_number": 5.35, "oxygen_bond_angstrom": 2.232, "share_of_its_oxygens_on_Si": 0.53, "share_of_its_oxygens_on_Hf": 0.68}}, "Si_O_Si_bridges": 38, "oxygens_on_one_Si": 20, "O_O_bonds": 0}, "structure_from_the_learned_potentials": {"cell_angstrom": [10.5, 10.5, 29.0], "elements": "Si Si O O Si O O Si O Si Si Si O O O O Si Si O O O O Si O O O O O Si O Si O O O O O Si O Si O Si O O O O O O O O O Si O Si Si Si Si O Si O O O O O Si Si O O O O O O Si O O O O O O Hf O O O O O Hf O O Hf O Hf O O Hf O O O Hf Hf O Hf Hf O O Hf O O O O Hf Hf O Hf Hf Hf O O O O Hf O O O O O O O Hf O Hf Hf O O Hf O O O O Hf Hf Hf O Hf O O O Yb Hg O Hg O O O Hg O Hg Yb O Yb O O O Yb", "tags": "100111101110010111010010101001011010100111000111111010001110000100111010112212212112222221111121121222211212222121211112221111112122212121211122111111111111111111", "positions_angstrom": [[8.233, 2.122, 14.357], [10.06, 7.42, 6.303], [2.42, 7.739, 7.442], [3.779, 8.044, 9.709], [1.767, 9.702, 14.504], [0.759, 3.397, 9.543], [8.743, 6.183, 9.448], [6.4, 3.985, 6.85], [5.624, 10.495, 10.82], [2.858, 4.072, 16.035], [8.696, 2.41, 11.323], [7.18, 6.887, 5.997], [9.618, 8.591, 7.355], [5.934, 10.1, 13.617], [2.889, 2.609, 8.366], [0.965, 9.503, 10.202], [1.098, 2.547, 10.915], [7.857, 4.864, 9.507], [6.654, 5.325, 5.907], [1.238, 6.546, 17.334], [2.307, 5.9, 5.646], [6.117, 7.909, 5.266], [5.099, 4.961, 11.066], [0.992, 3.598, 6.84], [4.11, 4.232, 10.009], [8.722, 7.001, 5.438], [2.066, 7.527, 11.597], [6.251, 1.048, 8.414], [8.091, 9.01, 7.72], [3.132, 5.53, 15.406], [3.432, 8.661, 8.292], [2.079, 1.276, 10.486], [3.3, 9.373, 14.962], [0.709, 1.144, 8.287], [6.651, 2.398, 14.771], [4.889, 4.062, 7.419], [5.212, 7.524, 18.359], [2.571, 5.163, 8.12], [4.986, 8.916, 5.892], [4.174, 8.9, 12.15], [1.631, 0.22, 9.322], [1.47, 9.742, 12.898], [0.806, 8.001, 5.399], [0.138, 6.085, 7.064], [6.625, 2.439, 6.269], [5.197, 4.008, 12.341], [6.46, 5.24, 10.283], [5.582, 2.43, 19.087], [10.204, 1.852, 11.351], [8.546, 3.722, 10.423], [3.63, 7.687, 11.264], [2.778, 10.134, 8.285], [1.001, 8.762, 11.686], [1.266, 2.675, 8.175], [3.678, 4.028, 8.486], [6.469, 0.862, 6.789], [4.463, 6.361, 11.582], [4.979, 10.3, 12.331], [8.336, 2.763, 12.858], [7.447, 4.266, 8.049], [7.717, 10.283, 6.733], [4.834, 8.659, 7.498], [3.55, 8.438, 5.205], [6.817, 0.337, 9.778], [1.484, 5.181, 6.894], [7.299, 7.582, 7.483], [1.761, 3.401, 12.065], [7.691, 9.525, 9.234], [7.799, 1.263, 10.633], [5.354, 0.035, 5.864], [5.941, 10.217, 16.363], [2.321, 7.546, 5.827], [9.952, 10.444, 16.864], [7.739, 4.655, 17.307], [3.704, 4.381, 23.744], [6.149, 7.875, 23.792], [2.461, 1.034, 20.111], [6.468, 6.123, 21.98], [7.585, 0.875, 22.26], [7.64, 9.494, 18.115], [3.748, 6.12, 21.783], [5.358, 7.576, 16.704], [2.064, 7.84, 20.156], [9.002, 9.623, 21.783], [7.586, 4.374, 22.266], [8.956, 7.876, 23.74], [3.702, 0.876, 23.735], [2.337, 7.872, 22.261], [6.144, 0.871, 23.784], [0.373, 1.719, 16.366], [9.342, 2.733, 15.421], [7.483, 0.822, 20.05], [10.453, 8.329, 17.008], [5.099, 9.012, 18.99], [8.95, 0.877, 23.736], [7.435, 1.474, 17.372], [7.929, 10.265, 16.164], [10.25, 6.123, 23.369], [6.568, 6.627, 18.595], [2.337, 4.374, 22.266], [5.002, 9.621, 23.363], [6.467, 2.625, 21.977], [1.222, 9.624, 21.982], [7.335, 6.713, 16.514], [1.48, 0.718, 15.067], [6.148, 4.37, 23.795], [9.614, 2.924, 18.35], [8.996, 2.628, 21.783], [4.999, 6.122, 23.371], [2.334, 0.875, 22.264], [3.747, 2.631, 21.785], [8.526, 6.16, 19.578], [7.589, 7.873, 22.265], [3.578, 2.464, 18.873], [1.218, 6.123, 21.974], [1.499, 1.993, 18.056], [2.179, 4.06, 19.984], [8.015, 7.957, 20.258], [0.509, 2.475, 19.734], [8.954, 4.381, 23.741], [3.75, 9.621, 21.779], [1.217, 2.624, 21.974], [10.459, 0.574, 19.892], [1.922, 9.135, 17.571], [10.373, 8.7, 19.016], [4.052, 1.01, 12.886], [8.776, 9.79, 19.704], [0.939, 8.448, 15.173], [10.249, 9.623, 23.37], [1.922, 6.037, 19.217], [0.899, 7.871, 23.791], [0.893, 0.875, 23.793], [4.999, 2.624, 23.37], [10.442, 5.383, 19.311], [0.897, 4.371, 23.791], [7.709, 4.4, 20.123], [3.706, 7.874, 23.734], [1.63, 9.684, 19.416], [10.248, 2.624, 23.368], [5.938, 0.296, 18.384], [9.096, 6.839, 17.692], [7.503, 3.083, 18.543], [6.473, 9.622, 21.972], [8.996, 6.125, 21.783], [9.188, 5.829, 15.262], [3.133, 7.473, 16.291], [9.751, 6.898, 13.683], [3.592, 2.894, 15.114], [7.987, 7.427, 10.973], [8.505, 0.544, 14.412], [4.102, 1.012, 17.584], [10.085, 8.099, 12.061], [6.423, 4.411, 14.556], [1.235, 3.703, 16.061], [6.844, 8.111, 13.186], [4.48, 0.688, 15.289], [8.432, 8.352, 15.804], [10.026, 4.86, 16.935], [6.484, 6.399, 14.686], [3.418, 3.957, 17.561], [3.759, 6.736, 18.431], [3.518, 2.991, 13.01]]}, "structure_after_r2SCAN": {"cell_angstrom": [10.5, 10.5, 29.0], "elements": "Si Si O O Si O O Si O Si Si Si O O O O Si Si O O O O Si O O O O O Si O Si O O O O O Si O Si O Si O O O O O O O O O Si O Si Si Si Si O Si O O O O O Si Si O O O O O O Si O O O O O O Hf O O O O O Hf O O Hf O Hf O O Hf O O O Hf Hf O Hf Hf O O Hf O O O O Hf Hf O Hf Hf Hf O O O O Hf O O O O O O O Hf O Hf Hf O O Hf O O O O Hf Hf Hf O Hf O O O Yb Hg O Hg O O O Hg O Hg Yb O Yb O O O Yb", "tags": "100111101110010111010010101001011010100111000111111010001110000100111010112212212112222221111121121222211212222121211112221111112122212121211122111111111111111111", "positions_angstrom": [[8.297, 1.964, 14.385], [10.06, 7.42, 6.303], [2.42, 7.739, 7.442], [3.684, 8.097, 9.742], [1.815, 9.64, 14.671], [0.811, 3.417, 9.558], [8.772, 6.222, 9.382], [6.4, 3.985, 6.85], [5.727, 10.423, 10.802], [2.842, 3.972, 16.191], [8.729, 2.454, 11.305], [7.18, 6.887, 5.997], [9.618, 8.591, 7.355], [6.186, 9.871, 13.46], [2.889, 2.609, 8.366], [0.966, 9.553, 10.306], [1.15, 2.552, 10.922], [7.856, 4.909, 9.5], [6.654, 5.325, 5.907], [1.164, 6.413, 17.545], [2.307, 5.9, 5.646], [6.117, 7.909, 5.266], [5.134, 4.999, 11.037], [0.992, 3.598, 6.84], [4.192, 4.204, 9.987], [8.722, 7.001, 5.438], [2.003, 7.555, 11.689], [6.251, 1.048, 8.414], [8.091, 9.01, 7.72], [3.093, 5.47, 15.656], [3.432, 8.661, 8.292], [2.127, 1.287, 10.474], [3.35, 9.308, 15.128], [0.709, 1.144, 8.287], [6.709, 2.265, 14.788], [4.889, 4.062, 7.419], [5.161, 7.372, 18.537], [2.571, 5.163, 8.12], [4.986, 8.916, 5.892], [4.176, 8.902, 12.149], [1.636, 0.226, 9.334], [1.563, 9.747, 13.047], [0.806, 8.001, 5.399], [0.138, 6.085, 7.064], [6.625, 2.439, 6.269], [5.27, 4.068, 12.33], [6.484, 5.404, 10.26], [5.485, 2.22, 19.24], [10.228, 1.885, 11.303], [8.555, 3.844, 10.513], [3.562, 7.702, 11.282], [2.778, 10.134, 8.285], [1.001, 8.841, 11.808], [1.266, 2.675, 8.175], [3.678, 4.028, 8.486], [6.469, 0.862, 6.789], [4.419, 6.376, 11.528], [5.101, 10.223, 12.306], [8.364, 2.61, 12.877], [7.447, 4.266, 8.049], [7.717, 10.283, 6.733], [4.834, 8.659, 7.498], [3.55, 8.438, 5.205], [6.873, 0.359, 9.754], [1.484, 5.181, 6.894], [7.299, 7.582, 7.483], [1.851, 3.338, 12.103], [7.757, 9.534, 9.247], [7.826, 1.381, 10.508], [5.354, 0.035, 5.864], [5.967, 10.186, 16.408], [2.321, 7.546, 5.827], [9.97, 10.345, 17.008], [7.749, 4.554, 17.541], [3.495, 4.093, 23.96], [5.94, 7.587, 24.007], [2.303, 0.804, 20.326], [6.26, 5.835, 22.195], [7.377, 0.587, 22.475], [7.6, 9.367, 18.241], [3.539, 5.832, 21.999], [5.332, 7.425, 16.872], [1.869, 7.571, 20.401], [8.794, 9.335, 21.998], [7.378, 4.086, 22.481], [8.748, 7.587, 23.956], [3.494, 0.588, 23.95], [2.128, 7.584, 22.477], [5.935, 0.582, 24.0], [0.378, 1.594, 16.514], [9.379, 2.586, 15.474], [7.303, 0.548, 20.3], [10.41, 8.2, 17.219], [5.104, 8.891, 19.116], [8.742, 0.589, 23.952], [7.455, 1.336, 17.582], [7.976, 10.196, 16.323], [10.042, 5.835, 23.584], [6.514, 6.471, 18.768], [2.129, 4.086, 22.481], [4.793, 9.333, 23.579], [6.259, 2.337, 22.193], [1.014, 9.336, 22.197], [7.344, 6.621, 16.729], [1.543, 0.655, 15.241], [5.939, 4.082, 24.011], [9.53, 2.817, 18.623], [8.787, 2.34, 21.999], [4.791, 5.834, 23.587], [2.125, 0.587, 22.48], [3.538, 2.343, 22.0], [8.43, 5.931, 19.791], [7.38, 7.585, 22.481], [3.445, 2.247, 19.021], [1.01, 5.834, 22.19], [1.404, 1.824, 18.264], [2.044, 3.829, 20.212], [7.893, 7.706, 20.48], [0.398, 2.245, 19.95], [8.746, 4.093, 23.957], [3.542, 9.333, 21.994], [1.008, 2.336, 22.19], [10.282, 0.379, 20.148], [1.856, 8.961, 17.864], [10.23, 8.57, 19.184], [4.336, 0.982, 12.987], [8.615, 9.558, 19.931], [0.975, 8.407, 15.373], [10.041, 9.334, 23.586], [1.824, 5.826, 19.428], [0.69, 7.583, 24.007], [0.684, 0.587, 24.008], [4.79, 2.335, 23.586], [10.359, 5.28, 19.534], [0.689, 4.083, 24.007], [7.565, 4.183, 20.349], [3.498, 7.586, 23.949], [1.446, 9.454, 19.698], [10.04, 2.336, 23.584], [5.882, 0.15, 18.483], [9.043, 6.718, 17.911], [7.42, 2.947, 18.746], [6.264, 9.334, 22.187], [8.788, 5.837, 21.998], [9.186, 5.739, 15.45], [3.058, 7.389, 16.533], [9.8, 6.925, 13.917], [3.604, 2.883, 15.165], [8.269, 7.521, 10.967], [8.527, 0.384, 14.509], [4.036, 0.874, 17.669], [10.03, 8.313, 12.321], [6.514, 4.265, 14.673], [1.219, 3.591, 16.267], [6.79, 7.831, 13.353], [4.464, 0.647, 15.409], [8.447, 8.256, 16.008], [10.006, 4.734, 17.153], [6.518, 6.281, 14.815], [3.351, 3.754, 17.736], [3.696, 6.621, 18.661], [3.621, 2.945, 13.023]]}, "run_times": ["melt and quench of 2 cells with the learned potential PET-MAD, 64 runs (162 atoms): 2,066 to 5,110 s each on 4 vCPUs (AMD EPYC, Intel Xeon).", "r²SCAN relaxation in VASP, 114 runs (162 atoms): 1,235 to 19,064 s each on 16 vCPUs (AMD EPYC, Intel Xeon).", "HSE06 single point in VASP, 3 runs (162 atoms): 1,603 to 1,974 s each on 16 vCPUs (AMD EPYC)."]}